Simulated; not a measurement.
{"formula": "Th2Ag", "space_group": "I4/mcm", "property": "optical response and colour of a metal", "method": {"name": "r²SCAN", "program": "dft", "known_error": "In our tests on 21 metals, its reflectance near 633 nm missed the measured one by 4 percentage points in the median, but by 19 to 28 in copper, TiN and AuAl₂, and in an earlier test by 38 in VN."}, "notes": ["The spectrum is that of independent particles, without local fields or spin–orbit coupling. The free electrons' damping isn't calculated, but taken as 0.1 eV. The transitions between bands are smeared by 0.1 eV, and their lifetimes, which would smooth peaks and dips, are left out.", "A reflectance is a flat surface's at normal incidence, and the colour is that of its mirror reflection in daylight. They and ε are means over polarisations. The film is free-standing and has that mean ε, and the sunlight is AM1.5G. The sphere is far smaller than the wavelength, and a value for a range is a mean over photon energy.", "r²SCAN puts the filled d bands of Ag too high, so any transitions from them begin too low, in a true metal by some tenths of an eV.", "The lowest plasmon is taken as the first energy at which ε₁ rises through zero with an ε₂ under 2, or under 5 if that zero is sharp. The strongest peak of energy loss can lie far higher. Over 8 eV ε₁ often grazes zero, so the plasmon can be many eV wide, and another zero could have counted. Its energy hasn't been tested against measurement."], "structure": {"cell": {"a": 7.612, "c": 5.803}, "sites": [["Th", "8h", 0.1546, 0.6546, 0], ["Ag", "4a", 0, 0, 0.25]], "relaxed_in": "r²SCAN", "starting_structure": "a measured one from the Crystallography Open Database"}, "values": {"unscreened_plasma_energy_of_free_electrons_eV": 4.11, "least_unscreened_plasma_energy_over_polarisations_eV": 3.63, "polarisation_of_plasmon_and_onset": "along c", "lowest_plasmon_eV": 12.56, "interband_onset_eV": null, "reflectance_percent": {"450 nm": 75, "550 nm": 75, "633 nm": 74, "650 nm": 74}, "permittivity_at_633_nm": {"ε1": -21, "ε2": 28}, "interband_ε2": {"0.5 eV": 135, "0.75 eV": 83, "1 eV": 70, "1.25 eV": 53, "1.5 eV": 41, "2 eV": 26, "3 eV": 7.4, "5 eV": 5.5}, "plasmonic_quality_−ε1/ε2_at_633_nm": 0.75, "colour_CIELAB": {"L*": 89, "a*": 0, "b*": 0, "C*": 0}, "sunlight_absorbed_by_an_opaque_piece_percent": 25, "daylight_through_a_10_nm_film_percent": 16, "width_of_hyperbolic_range_eV": 0.0, "absorption_of_a_small_sphere_in_water_um2_per_um3": {"400 to 700 nm": 11, "700 to 1350 nm": 2.7}, "mean_interband_ε2_from_800_to_2500_nm": 71}, "ground_state": {"method": "r²SCAN", "program": "dft", "energy_above_hull_meV_per_atom": 16, "magnetic_order": "none"}, "notes_on_the_results": {"notes": ["The free electrons' plasma energy is 4.11 eV (3.6 across c and 4.9 along c). The plasmon is given for light polarised along c, where the crystal conducts best. With the transitions between bands, the lowest plasmon lies at 12.56 eV, where that polarisation's ε₁ rises through zero and ε₂, with the free electrons' part, is 0.56.", "For light polarised along c, the ε₂ of the transitions between bands is already over 1 at 0.3 eV, the lowest energy that is looked at, so no onset is given. A clear window, in which it stays under 1 just above the plasmon, is looked for only where the plasmon lies under 5 eV.", "At 633 nm, depending on the polarisation, it reflects 73% across c and 78% along c, a contrast of 5 points.", "The absorption of a small sphere of it in water has no strong, clear peak between 0.5 and 5 eV, but rises to 93 μm² per μm³ by 5 eV. The sphere's plasmon needs ε₁ near −3.5 and a small ε₂."]}, "run_times": {"this_property": ["r²SCAN single point with independent-particle optics (6 atoms, 320 k-points, 95 empty bands): 22 min on 4 vCPUs (AMD EPYC)."]}}